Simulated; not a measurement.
{"formula": "SrLa2Ta2N6", "space_group": "I4/mmm", "property": "surface energy and band edges", "of": {"face": "(1 0 1)", "termination": "TaN, with N at 0.40 Å beneath it as cut"}, "method": {"name": "r²SCAN on a slab, with HSE06 for the band edges that are marked so", "program": "dft", "known_error": "In our tests on ten faces, ionisation energies were on average 0.4 eV off in HSE06 and 0.8 in r²SCAN, and up to 1.1 and 1.7 too low (MgO), and seven faces' affinities 0.3 and 0.4 eV off on average, and up to 0.9 and 1.2; the surface energy is untested."}, "notes": ["Those differ slightly, which adds to the error of any difference between the runs, and can by itself fail a check.", "The cut breaks 14.2 La–N (2.74 to 2.91 Å), 4.7 Sr–N (2.74 Å) and 4.7 Ta–N (2.06 Å) bonds per nm², for the two new faces together.", "The slab is bare and stoichiometric. A learned potential (PET-OMat) chose its cut and starting positions, from which r²SCAN relaxed it, with its middle held. A reconstruction may have been missed.", "The values leave out spin–orbit coupling."], "caution": "The crystal's structure or ground state is in some doubt; see the notes after the results.", "structure": {"cell": {"a": 4.079, "c": 20.369}, "sites": [["Sr", "2a", 0, 0, 0], ["La", "4e", 0, 0, 0.1794], ["Ta", "4e", 0, 0, 0.3957], ["N", "4e", 0, 0, 0.3021], ["N", "8g", 0, 0.5, 0.0895]], "relaxed_in": "r²SCAN", "starting_structure": "a calculated one, made by putting other elements into a structure from the Materials Project or the Crystallography Open Database and relaxing it with the learned potential PET-OMat", "slab": {"atoms": 55, "thickness_A": 20.0, "surface_cell": {"a": 4.08, "b": 10.58, "gamma": 101.1}}}, "values": {"surface_energy_J_per_m2": 1.18, "ionisation_energy_eV": 3.52, "electron_affinity_eV": 3.17, "ionisation_energy_hse06_eV": 3.83, "electron_affinity_hse06_eV": 2.99, "gap_at_face_eV": 0.35, "tensile_surface_stress_averaged_over_directions_N_per_m": 2.4, "outer_atoms_move_out_from_slab_middle_A": {"Ta": -0.17, "N": 0.12}}, "ground_state": {"method": "r²SCAN", "program": "dft", "energy_above_hull_meV_per_atom": 0, "magnetic_order": "none"}, "notes_on_the_results": {"notes": ["The remaining notes are on the crystal's structure and ground state.", "In r²SCAN, a gap as narrow as this crystal's is often half the real one, or less."]}, "run_times": {"this_property": ["The learned potential PET-OMat, first guess at the structure, which DFT may not use (11 atoms): 15 s on 4 vCPUs (AMD EPYC).", "The learned potential PET-OMat, screening and relaxations of candidate slabs, 3 runs (at most 128 atoms): from 86 s (1 face) to 5.1 min (13 faces) on 16 vCPUs, summing to 8.1 min.", "r²SCAN relaxation in a fixed cell, 3 runs (18 k-points, cell with vacuum): from 23 s (33 atoms, 7 steps) to 48 s (44 atoms, 6 steps) on 16 vCPUs, summing to 1.8 min.", "r²SCAN relaxation in a fixed cell (44 atoms, 45 k-points, cell with vacuum, 2 steps): 4 s on one H100 GPU.", "r²SCAN single point, 6 runs: from 21 s (11 atoms, 189 k-points) to 1.9 min (22 atoms, 686 k-points) on 4 vCPUs, summing to 5.5 min.", "r²SCAN relaxation in a fixed cell, 5 runs (cell with vacuum): from 31 s (33 atoms, 12 k-points, 7 steps) to 2.1 min (66 atoms, 45 k-points, 5 steps) on 16 vCPUs, summing to 5.4 min.", "r²SCAN single point, 4 runs (cell with vacuum): from 22 s to 40 s (both of those: 55 atoms, 21 k-points) on 16 vCPUs (AMD EPYC), summing to 2.1 min.", "r²SCAN single point, 3 runs (8 k-points, cell with vacuum): from 28 s to 46 s (both of those: 33 atoms) on 4 vCPUs (AMD EPYC), summing to 1.9 min.", "r²SCAN single point with band energies, 3 runs (cell with vacuum): from 69 s to 82 s (both of those: 55 atoms, 21 k-points, bands at 24 k-points) on 16 vCPUs (AMD EPYC), summing to 3.9 min.", "r²SCAN single point with band energies (11 atoms, 147 k-points, bands at 1 k-point): 8 s on 4 vCPUs (AMD EPYC).", "HSE06 single point with band energies (11 atoms, 147 k-points, bands at 2 k-points): 21 s on 16 vCPUs (AMD EPYC).", "HSE06 single point (11 atoms, 147 k-points): 32 s on 16 vCPUs (AMD EPYC).", "HSE06 single point, 4 runs (cell with vacuum): from 69 s (33 atoms, 8 k-points) to 1.8 min (44 atoms, 8 k-points) on 16 vCPUs (AMD EPYC), summing to 5.9 min.", "r²SCAN single point, 3 runs (cell with vacuum): from 22 s (44 atoms, 15 k-points) to 4.5 min (66 atoms, 98 k-points) on 16 vCPUs (AMD EPYC), summing to 6.5 min.", "r²SCAN single point with band energies (66 atoms, 98 k-points, bands at 26 k-points, cell with vacuum): 7.2 min on 16 vCPUs (AMD EPYC).", "Together these used 12 vCPU-hours and 4 s of an H100.", "These runs were for 4 cuts of its faces together."]}}